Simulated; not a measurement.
{"formula": "GeS", "space_group": "P4/nmm", "property": "surface energy and band edges", "of": {"face": "(1 0 1)", "termination": "Ge, with S at 1.36 Å beneath it as cut"}, "method": {"name": "r²SCAN+rVV10 on a slab, with HSE06 for the band edges that are marked so", "program": "dft", "known_error": "In our tests on ten faces, ionisation energies were on average 0.4 eV off in HSE06 and 0.8 in r²SCAN, and up to 1.1 and 1.7 too low (MgO), and seven faces' affinities 0.3 and 0.4 eV off on average, and up to 0.9 and 1.2; the surface energy is untested."}, "notes": ["Layers, chains or molecules can stay where the learned potential left them, with forces under the limit, so the outer atoms' moves are unsure.", "The cut breaks 15.3 Ge–S (2.71 Å) bonds per nm², for the two new faces together.", "The slab is bare and stoichiometric. A learned potential (PET-OMat) chose its cut and starting positions, from which r²SCAN+rVV10 relaxed it, with its middle held. A reconstruction may have been missed."], "caution": "Some of these results are doubtful; see the notes after them.", "values": {"surface_energy_J_per_m2": null, "ionisation_energy_eV": 4.51, "electron_affinity_eV": 3.66, "ionisation_energy_hse06_eV": 4.6, "electron_affinity_hse06_eV": 3.45, "gap_at_face_eV": 0.85, "tensile_surface_stress_averaged_over_directions_N_per_m": 0.1, "outer_atoms_move_out_from_slab_middle_A": {"Ge": -0.26}}, "measured": ["Measured on GeS (Pnma): electron affinity 4.11 eV (photoemission ionisation energy minus band gap).", "Measured on GeS (orthorhombic layered, Pnma): ionisation energy 5.74 eV (XPS).", "Measured on GeS (orthorhombic (GeS-type, Pnma)): ionisation energy 5.7 eV (photoemission)."], "structure": {"origin_choice": 2, "cell": {"a": 3.836, "c": 5.617}, "sites": [["Ge", "2c", 0.25, 0.25, 0.2139], ["S", "2c", 0.25, 0.25, 0.7858]], "relaxed_in": "r²SCAN+rVV10", "starting_structure": "a guess, made by putting other elements into another crystal's structure, and relaxing or resizing it with learned potentials", "slab": {"atoms": 28, "thickness_A": 22.2, "surface_cell": {"a": 3.84, "b": 6.8, "gamma": 90.0}}}, "ground_state": {"method": "r²SCAN+rVV10", "program": "dft", "energy_above_hull_meV_per_atom": 110, "magnetic_order": "none"}, "notes_on_the_results": {"notes": ["Relaxed in a learned potential, the crystal would itself distort in this face's cell. That may have lowered the surface energy by up to 0.06 J/m², so it isn't given as a value. The slab's free planes may have distorted too, so its other values are less sure.", "The remaining notes are on the crystal's structure and ground state.", "Another structure of this formula, a measured one (COD 2107064) in space group Pnma, lies 90 meV per atom below the crystal.", "At its size, the gap in r²SCAN+rVV10 is typically 20 to 40% too narrow, by our tests, and can be under half the real one."]}, "run_times": {"this_property": ["The learned potential PET-OMat, first guess at the structure, which DFT may not use (4 atoms): 15 s on 4 vCPUs (AMD EPYC).", "The learned potential PET-OMat, screening and relaxations of candidate slabs, 4 runs (at most 128 atoms): from 26 s (1 face) to 94 s (12 faces) on 16 vCPUs (AMD EPYC), summing to 3.0 min.", "r²SCAN+rVV10 relaxation in a fixed cell, 12 runs (cell with vacuum): from 12 s (16 atoms, 24 k-points, 6 steps) to 45 s (48 atoms, 12 k-points, 7 steps) on 16 vCPUs (AMD EPYC), summing to 5.7 min.", "r²SCAN+rVV10 single point, 14 runs (cell with vacuum): from 9 s (16 atoms, 40 k-points) to 32 s (48 atoms, 20 k-points) on 16 vCPUs (AMD EPYC), summing to 3.8 min.", "r²SCAN+rVV10 single point, 8 runs: from 6 s (4 atoms, 360 k-points) to 30 s (32 atoms, 9 k-points, cell with vacuum) on 4 vCPUs (AMD EPYC), summing to 1.7 min.", "r²SCAN+rVV10 single point with band energies, 6 runs (cell with vacuum): from 17 s (24 atoms, 40 k-points, bands at 33 k-points) to 96 s (48 atoms, 20 k-points, bands at 22 k-points) on 16 vCPUs, summing to 4.2 min.", "r²SCAN+rVV10 single point with band energies, 2 runs (4 atoms, bands at 1 k-point): 5 s (245 k-points) and 5 s (216 k-points) on 4 vCPUs (AMD EPYC).", "HSE06 single point with band energies (4 atoms, 245 k-points, bands at 5 k-points): 11 s on 16 vCPUs (AMD EPYC).", "HSE06 single point, 6 runs (cell with vacuum): from 29 s (16 atoms, 15 k-points) to 84 s (28 atoms, 10 k-points) on 16 vCPUs (AMD EPYC), summing to 5.3 min.", "Together these used 6.1 vCPU-hours.", "These runs were for 6 cuts of its faces together."]}}